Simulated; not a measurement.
{"formula": "Y3Rh3Ga8", "space_group": "Immm", "property": "plasma frequency and Fermi velocity", "method": {"name": "r²SCAN", "program": "The DFT code and BoltzTraP2 26.3.1", "known_error": "In our tests on 28 metals, its plasma frequencies missed the measured ones by 13% in the median and were mostly too high, most of all in the magnets Fe and FeSn, at 1.7 and 2.6 times the measured."}, "notes": ["BoltzTraP2 interpolated the bands from 2576 irreducible k-points. The sums over the Fermi surface are at 300 K, without spin–orbit coupling. The plasma frequency is Drude's, unscreened. All electrons are taken to have one mean free path λ, which isn't calculated. Correlations that make electrons heavier are left out."], "structure": {"cell": {"a": 4.171, "b": 9.724, "c": 12.303}, "sites": [["Y", "2a", 0, 0, 0], ["Y", "4i", 0, 0, 0.3285], ["Rh", "2d", 0.5, 0, 0.5], ["Rh", "4h", 0, 0.2236, 0.5], ["Ga", "8l", 0, 0.2832, 0.122], ["Ga", "8l", 0, 0.3688, 0.3297]], "relaxed_in": "r²SCAN", "starting_structure": "a calculated one from the Materials Project"}, "values": {"plasma_frequency_eV": 3.05, "rms_fermi_velocity_1e5_m_per_s": 3.49, "resistivity_times_mean_free_path_1e-16_ohm_m2": 20.7, "lowest_plasma_frequency_eV": 2.27, "highest_plasma_frequency_eV": 3.49, "resistivity_times_mean_free_path_along_best_axis_1e-16_ohm_m2": 16.7, "resistivity_times_mean_free_path_along_worst_axis_1e-16_ohm_m2": 30.9}, "ground_state": {"method": "r²SCAN", "program": "dft", "energy_above_hull_meV_per_atom": 43, "magnetic_order": "none"}, "notes_on_the_results": {"notes": ["The plasma frequency is 3.49 eV along b, 3.26 along a and 2.27 along c, with a root mean square of 3.05.", "The resistivity times λ is 16.7 × 10⁻¹⁶ Ω m² along b, 19.1 along a and 30.9 along c, with a harmonic mean of 20.7."]}, "run_times": {"this_property": ["r²SCAN single point with band energies, 10 runs (14 atoms, 192 k-points): from 10 s (bands at 60 k-points) to 58 s (bands at 1,288 k-points) on 16 vCPUs (AMD EPYC), summing to 4.8 min.", "BoltzTraP2, band interpolation and Boltzmann transport, 5 runs (14 atoms, 7 bands): from 4 s (60 irreducible k-points) to 45 s (2,576 irreducible k-points) on 4 vCPUs (AMD EPYC), summing to 65 s.", "Together these used 80 vCPU-minutes."]}}